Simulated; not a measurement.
{"formula": "SrPdSn3", "space_group": "I4mm", "property": "dilute substitutional solute", "of": {"solute": "S"}, "method": {"name": "r²SCAN supercell, relaxed in a fixed cell and corrected for its strain", "program": "dft", "known_error": "In pure non-magnetic metals, plain r²SCAN missed 22 measured heats of solution by 0.13 eV on average and up to 0.5, 32 changes of volume by 0.6 Å³ and up to 3.8, with transition metals' the worst, and 18 bindings with a vacancy by 0.07 eV and up to 0.2, and all three heats at saturation were 0.3 to 0.7 eV too high; no compound was checked."}, "notes": ["One atom of S took the place of one of Sn or Pd or Sr in a supercell of 50 atoms that repeats every 10.8 Å, and the atoms were relaxed in the fixed cell. Each of four unlike sites was calculated.", "An element's sites are numbered in the order in which the structure lists them.", "The values leave out spin–orbit coupling."], "structure": {"cell": {"a": 4.831, "c": 11.286}, "sites": [["Sr", "2a", 0, 0, 0], ["Pd", "2a", 0, 0, 0.3535], ["Sn", "2a", 0, 0, 0.585], ["Sn", "4b", 0, 0.5, 0.2498]], "relaxed_in": "r²SCAN", "starting_structure": "a measured one from the Crystallography Open Database"}, "values": {"replaces": "Sn", "site": ["Sn", "2a", 0, 0, 0.585], "heat_of_solution_from_its_element_eV": -0.71, "chemical_potential_of_the_replaced_atom_for_that_heat_from_its_element_eV": -0.09, "heat_of_solution_at_saturation_eV": 2.37, "change_of_volume_Å3_per_solute_atom": -2.2}, "ground_state": {"method": "r²SCAN", "program": "dft", "energy_above_hull_meV_per_atom": 0, "magnetic_order": "none"}, "notes_on_the_results": {"notes": ["Its heat of solution on Sn1 is −0.71 eV, counted from orthorhombic S₈ (space group Fddd), so dissolving it gives off heat. That is for the growth of the host that favours the solute most, with a chemical potential, counted from the element at 0 K, of −0.09 eV for Sn, in equilibrium with solid SrPdSn₂ (structure by analogy). The heat would be −0.20 eV on Sn2, 0.80 eV on Pd and 1.16 eV on Sr, in the growth that favours each. So those differences needn't be site preferences. The S prefers the site of Sn1 to that of Pd by 1.61 eV where the host is grown poorest in Sn, the site of Sn1 to that of Pd by 1.42 eV where it is poorest in Pd, and the site of Sn1 to that of Pd by 1.55 eV where it is poorest in Sr. At saturation the heat on Sn1 is 2.37 eV, with chemical potentials, counted from the elements at 0 K, of −2.99 eV for S and 0.00 eV for Sn, in equilibrium with solid PdSn₂ (structure by analogy) and solid SrS from the Materials Project. That heat depends on how stable solid PdSn₂ really is, for which only a predicted structure was used. The higher the heat at saturation, the less dissolves.", "With the S on Sn1, relaxing moves the nearest atoms: 1 Pd by 0.19 Å outwards; 4 Sn by 0.03 Å outwards on average. The S ends 0.38 Å off the site, and as nearest neighbours has 1 Pd at 2.42 Å, 4 Sr at 3.13 to 3.17 Å and 4 Sn at 3.29 to 3.35 Å. By the cell's stress and the host's bulk modulus, each atom of S would shrink the crystal by 2.2 Å³, or 8% of a mean atom's volume. This state has no moments, and no run started with one on the solute.", "On Sn2 the S would change the volume by −0.9 Å³, ends 1.19 Å off the site, and has 2 Pd at 2.48 Å and 2 Sr at 2.87 Å. On Pd it would change the volume by +20.1 Å³, ends 0.86 Å off the site, and has 4 Sn at 2.61 to 2.74 Å and 1 Sr at 3.12 Å. On Sr it would change the volume by −0.4 Å³, and has 12 Sn at 2.63 to 3.99 Å and 5 Pd at 3.74 to 4.26 Å.", "No site between the atoms was calculated. Each cell was relaxed again after the S had been pushed 0.3 Å off its place, so that no symmetry could hold it. That gained no more than 0.02 eV. A lower form may still have been missed. Zero-point motion and the entropy of vibrations are left out."]}, "run_times": {"this_property": ["Choice of a supercell: 4 s on 16 vCPUs (Intel Xeon).", "r²SCAN single point, 11 runs: from 17 s (5 atoms, 1,200 k-points) to 5.3 min (50 atoms, 120 k-points) on 16 vCPUs, summing to 25 min.", "r²SCAN relaxation in a fixed cell, 12 runs (50 atoms, 12 k-points): from 51 s (4 steps) to 2.3 min (11 steps) on 16 vCPUs (AMD EPYC), summing to 16 min.", "Together these used 11 vCPU-hours.", "Its runs, timed or not, include those on the perfect crystal, but not any shared ones behind its elements' energies and its competing phases."]}}